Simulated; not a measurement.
{"guest": "Cl", "face": "IrAl(110)", "about": "Cl on the face and between the atoms under it. That bears on whether it gathers at the face of a growing film of IrAl, or is buried in it. The face was cut from the crystal with a = 3.01 Å, with Al and Ir outermost.", "coverage": "1 Cl atom in the cell, or 2.0 on each nm²", "method": "Plane-wave PAW DFT in VASP 6.6.1, with its usual datasets at 450 eV. rev-vdW-DF2 made the structures, from the proposals of the learned potential PET-MAD. RPBE, BEEF-vdW and r²SCAN+rVV10 are single points on those, with all lengths scaled to each one's own lattice. The face is an ideal one, in a small cell with no other defect, and energies are electronic unless they say otherwise. The slab is Al24Ir24, 10.8 Å thick with its lowest 16 atoms held, in a cell of 0.51 nm² by 24.1 Å. Its k-mesh is 3×3 for structures and 5×5 for energies, which are extrapolated from a Gaussian smearing of 0.2 eV, and have a dipole correction. The slab's runs have no spin, and each state was tested for a magnet from one start in rev-vdW-DF2. Against rev-vdW-DF2's, lengths are +0.8% in RPBE, +0.5% in BEEF-vdW, -0.5% in r²SCAN+rVV10. A depth is measured from the surface that a ball of radius 4 Å traces as it rolls over the film's nuclei. An atom is on the face where that is negative, shallow down to 2.15 Å, and deep from there to 4.3 Å.", "search": "PET-MAD relaxed 90 starts of the atom, on the face and under it, and found 8 minima that leave the other atoms on their sites. DFT relaxed the lowest few of each zone, and also started in up to three shallow holes where PET-MAD has no minimum. A zone's state is the lowest that ended there. Any structure in which whole planes of the film had slid was set aside, even if lower, since these values are for the unfaulted film. PET-MAD then tried 15 bands between near minima, and 48 pushes of the atom. A top is the highest saddle that DFT converged on the lowest route that was found between two states, and was followed down on both sides. A route may begin at any site on the face whose depth is less than −0.8 Å, since moves along the face are taken to be easier. A lower state or route may exist, and a hop this near the face needn't have the bulk's barrier. Last, as a test, each buried state with a film atom over 0.6 Å off its clean site was shaken at random, by about 0.08 Å an atom, and relaxed again. One such shake can miss an unstable state.", "known_errors": ["Our check against measurements, mostly quoted ones, had only lone atoms in pure metals, with no halogen and only two on a lattice site. It added the interstitials' zero-point energies. For the deepest H's energy against the enthalpy of solution in the bulk, in 14 cases (H), rev-vdW-DF2 was off by a mean 0.11 eV (24% of their mean size), and by 21% in the changes between them, which met our mark. The first figure is 42% in RPBE, 52% in BEEF-vdW and 23% in r²SCAN+rVV10. For the face's state against the deepest, beside the enthalpy of segregation, in 15 cases (C, S, Si and H), rev-vdW-DF2 was off by a mean 0.29 eV (23% of their mean size), and by 56% in the changes between them, which missed our mark. The first figure is 25% in RPBE, 25% in BEEF-vdW and 30% in r²SCAN+rVV10. Those on a lattice site were off by 0.70 eV (50%) and 0.75 eV (79%), against measurements that we had marked beforehand as weak.", "For the barriers against measured ones, most of which are of diffusion in the bulk and were set beside the inner hop's, in 15 cases (C, H, N and O), rev-vdW-DF2 was off by a mean 0.24 eV (18% of their mean size), and by 34% in the changes between them, which missed our mark. The first figure is 17% in RPBE, 19% in BEEF-vdW and 19% in r²SCAN+rVV10.", "In random samples, the differences between a case's states and tops moved by a mean 0.01 eV (1% of their mean size) and at most 0.10 eV, in 174 cases, with two more k-points each way in rev-vdW-DF2. Lone atoms' formation energies then moved by a mean 0.01 eV (1% of their mean size) and at most 0.14 eV, in 171 cases. The Bader charges' grid wasn't tested.", "Our DFT code, a second code with its own datasets, differed on the energies between states and tops by a mean 0.02 eV (1% of their mean size) and at most 0.14 eV, in 122 cases, and in r²SCAN+rVV10 by a mean 0.02 eV (1% of their mean size) and at most 0.15 eV, in 122 cases. It didn't repeat the formation energies.", "On lattice sites, a larger slab moved those differences in rev-vdW-DF2 by a mean 0.11 eV (13% of their mean size) and at most 0.53 eV, in 18 cases, and the formation energies by a mean 0.09 eV (5% of their mean size) and at most 0.59 eV, in 20 cases.", "Between the atoms, a larger slab moved those differences in rev-vdW-DF2 by a mean 0.08 eV (4% of their mean size) and at most 0.37 eV, in 9 cases, and the formation energies by a mean 0.05 eV (4% of their mean size) and at most 0.20 eV, in 9 cases.", "With three times the starts, on the same potential, 1 of 119 states and 1 of 15 tops were new or over 0.05 eV lower."], "states": {"on the face": {"formation_energy_eV": {"from": "HCl less ½ H2, in the gas", "rev-vdW-DF2": -0.97, "RPBE": -0.53, "BEEF-vdW": -0.81, "r²SCAN+rVV10": -0.99, "range": "0.46 eV, 56% of their mean size", "signs": "agree"}, "in_rev-vdW-DF2": {"depth_Å": -2.3, "height_over_the_clean_face's_outermost_atoms_Å": 1.87, "nearest_neighbours_Å": {"Ir": [2.5], "Al": [2.58, 2.58]}, "bader_charge_e": -0.65, "largest_move_of_a_film_atom_Å": 0.13, "strain_energy_of_the_film_without_its_guests_on_the_structures_mesh_eV": 0.09, "wavenumbers_cm-1": "38 115 228", "it_and_its_neighbours_Å": "Cl 0.00 0.00 1.87; Ir -0.77 -1.09 -0.24; Al -0.72 1.62 0.01; Al 1.77 -0.14 0.01"}}, "shallow": "No minimum was found that leaves the other atoms on their sites. DFT's starts there ended 3 on the face.", "deep": {"formation_energy_eV": {"from": "HCl less ½ H2, in the gas", "rev-vdW-DF2": 7.61, "RPBE": 8.14, "BEEF-vdW": 7.95, "r²SCAN+rVV10": 8.5, "range": "0.89 eV, 11% of their mean size", "signs": "agree"}, "energy_over_that_on_the_face_eV": {"rev-vdW-DF2": 8.59, "RPBE": 8.67, "BEEF-vdW": 8.76, "r²SCAN+rVV10": 9.49, "range": "0.90 eV, 10% of their mean size", "signs": "agree"}, "in_rev-vdW-DF2": {"depth_Å": 2.77, "height_over_the_clean_face's_outermost_atoms_Å": -2.7, "nearest_neighbours_Å": {"Ir": [2.19, 2.2], "Al": [2.19, 2.19]}, "bader_charge_e": -0.89, "largest_move_of_a_film_atom_Å": 0.78, "strain_energy_of_the_film_without_its_guests_on_the_structures_mesh_eV": 4.91, "wavenumbers_cm-1": "321 323 465", "it_and_its_neighbours_Å": "Cl 0.00 0.00 -2.70; Ir 0.48 0.68 -4.72; Al 1.86 -0.49 -1.65; Al -1.08 1.59 -1.65; Ir -1.16 -1.64 -1.80"}}}, "barriers": {"from the face to the deep state": "Unknown, which doesn't show that it's high. On DFT's path whole planes of the film slid sideways."}, "doubts": ["Some of these results are doubtful; see the notes after them."], "notes_on_the_results": {"doubts": ["The deep state has a whole plane of the film shifted sideways by 0.3 Å, so its energy may depend on the slab's size."]}, "run_times": ["rev-vdW-DF2 single points on a crystal at several volumes in VASP (2 atoms): 395 s on 16 vCPUs (AMD EPYC).", "RPBE single points on a crystal at several volumes in VASP (2 atoms): 24 s on 16 vCPUs (AMD EPYC).", "BEEF-vdW single points on a crystal at several volumes in VASP (2 atoms): 438 s on 16 vCPUs (AMD EPYC).", "r²SCAN+rVV10 single points on a crystal at several volumes in VASP (2 atoms): 107 s on 16 vCPUs (AMD EPYC).", "a search with the learned potential PET-MAD, 4 runs (48 to 49 atoms): 25 to 1,061 s each on 16 vCPUs (AMD EPYC, Intel Xeon).", "rev-vdW-DF2 relaxation of a slab in VASP, with the learned potential PET-MAD choosing the steps, 15 runs (48 to 49 atoms): 187 to 1,726 s each on 16 vCPUs (AMD EPYC, Intel Xeon).", "rev-vdW-DF2 single point on a slab in VASP, with Bader's charges by critic2, 3 runs (48 to 49 atoms): 295 to 477 s each on 16 vCPUs (AMD EPYC).", "RPBE, BEEF-vdW and r²SCAN+rVV10 single points on a slab in VASP, 3 runs (48 to 49 atoms): 1,588 to 2,232 s each on 16 vCPUs (AMD EPYC).", "rev-vdW-DF2 test for spin in VASP (48 atoms): 706 s on 16 vCPUs (AMD EPYC).", "rev-vdW-DF2 test for spin, force constants of a guest, and single point without it in VASP, 2 runs (49 atoms): 969 to 1,210 s each on 16 vCPUs (AMD EPYC).", "rev-vdW-DF2 search for a saddle in VASP, with the learned potential PET-MAD choosing the steps, 5 runs (49 atoms): 624 to 979 s each on 16 vCPUs (AMD EPYC).", "rev-vdW-DF2 relaxations from a saddle's two sides in VASP, with the learned potential PET-MAD choosing the steps, 3 runs (49 atoms): 1,079 to 3,347 s each on 16 vCPUs (AMD EPYC, Intel Xeon).", "rev-vdW-DF2 band between two minima in VASP, with the learned potential PET-MAD choosing the steps, 2 runs (49 atoms): 8,322 to 8,905 s each on 32 vCPUs (AMD EPYC).", "rev-vdW-DF2 relaxation of a molecule, and its single points in four functionals, in VASP, 2 runs (2 atoms): 132 to 182 s each on 16 vCPUs (AMD EPYC)."]}